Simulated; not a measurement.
{"formula": "Sr6Se5S", "space_group": "C2/m", "property": "core-level binding energy in X-ray photoemission", "of": {"line": "S 2p3/2"}, "method": {"name": "HSE06 without the valence electrons' spin–orbit coupling, with a core electron taken out of one atom in a supercell of 36 atoms, and the valence electrons relaxed (ΔSCF)", "program": "dft", "known_error": "In our tests without moments, this calculation in HSE06 missed 25 measured lines of B to Ti by 0.45 eV on average, mostly on the low side."}, "notes": ["The hole leaves the supercell charged. The DFT code adds 0.43 eV for its periodic images, with the electrons' permittivity of 4.7 that it gives in r²SCAN.", "Counted from the valence band's top, an energy tells as much of that top as of the atom's charge, and a spectrum that is counted from the Fermi level would lie higher.", "The energies are the calculation's own, with no measured line to set their scale. In the supercell, the DFT code's search for a lower state of the electrons was off. Satellites, vibrations and surfaces are left out.", "The remaining notes are on the crystal's structure and ground state.", "The gap in r²SCAN+rVV10 is typically 20 to 30% too narrow, by our tests."], "values": {"binding_energy_from_the_valence_band_top_eV": 159.5, "counted_from": "the valence band's top"}, "structure": {"cell": {"a": 7.6, "b": 13.162, "c": 7.598, "beta": 109.48}, "sites": [["Sr", "4i", 0.2546, 0, 0.7468], ["Sr", "8j", 0.2464, 0.3361, 0.7473], ["Se", "2a", 0, 0, 0], ["Se", "4g", 0, 0.3324, 0], ["Se", "4h", 0, 0.1666, 0.5], ["S", "2d", 0, 0.5, 0.5]], "relaxed_in": "r²SCAN+rVV10", "starting_structure": "a calculated one from the Alexandria database"}, "ground_state": {"method": "r²SCAN+rVV10", "program": "dft", "energy_above_hull_meV_per_atom": 4, "magnetic_order": "none"}, "notes_on_the_results": {"notes": ["The same calculation in plain r²SCAN gives 161.90 eV. Part of that difference is the core's own, and alike in all of the element's crystals."]}, "run_times": {"this_property": ["HSE06 single point (12 atoms, 3×3×3 k-mesh): 22 s on 16 vCPUs (AMD EPYC).", "r²SCAN DFPT permittivity and Born charges with their ground state (12 atoms, 60 k-points, further k-points of its own for the field's response): 31 s on 16 vCPUs (AMD EPYC).", "pydefect, image-charge correction: 3 s on 4 vCPUs (AMD EPYC).", "HSE06 ΔSCF core-level binding energy from a ground state and a spin-polarised core-hole run (36 atoms, 9 k-points): 15 min on 32 vCPUs (AMD EPYC).", "r²SCAN+rVV10 single point (12 atoms, 3×3×3 k-mesh): 9 s on 4 vCPUs (AMD EPYC).", "r²SCAN single point (12 atoms, 3×3×3 k-mesh): 10 s on 4 vCPUs (AMD EPYC).", "r²SCAN ΔSCF core-level binding energy from a ground state and a spin-polarised core-hole run (36 atoms, 9 k-points): 47 s on 16 vCPUs (AMD EPYC).", "Together these used 8.3 vCPU-hours."]}}